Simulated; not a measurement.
{"formula": "C13H16N4O2", "space_group": "P-1", "property": "relaxed structure and formation energy", "method": {"name": "r²SCAN+rVV10", "program": "dft", "known_error": "On molecular and organic crystals with hydrogen in our tests, none with a Hubbard U, it put 14 formation energies 0.1 eV per atom below their measured enthalpies, and made volumes 5% too small, on average. Its competing phases and elements may have used any of our builds. Put on one zero, their energies agreed within 0.13 meV per atom in nine of ten, but about one magnetic run in fifty ended in another state."}, "notes": ["The hull is built from a list of measured and predicted phases of these elements, in the same method. Most of those were relaxed by a learned potential and then loosely by DFT, which in a few left the potential's cell as it was.", "The formation energy leaves out zero-point energy, which matters with so much hydrogen, and in our tests those of compounds rich in N–H bonds lay 0.06 to 0.19 eV per atom below their measured enthalpies.", "The cohesive energy is relative to free atoms, and not to free molecules.", "An organic compound can lie far above the hull and still keep, since its bonds change only over high barriers.", "The groups are judged by their atoms' distances, and leave out bonds to metals.", "A label such as C1 counts that element's sites, in the structure's order.", "The formation energy is relative to graphite, H₂ molecules, O₂ molecules and N₂ molecules.", "Our list of phases has no other structure of this formula, so none was compared.", "In a crystal of molecules, the gap in r²SCAN+rVV10 was typically 35 to 45% narrower than by G₀W₀ in our tests."], "values": {"formation_energy_eV_per_atom": -0.226, "energy_above_hull_meV_per_atom": 127, "cohesive_energy_eV_per_atom": 4.87, "band_gap_eV": 2.85, "gap_is_direct": false, "least_direct_gap_eV": 2.87, "density_g_per_cm3": 1.43, "volume_Å3_per_atom": 8.66, "magnetic_order": "none", "covalent_groups_of_non_metals_per_formula_unit": {"C6H9N3": 1, "C7H7NO2": 1}, "dimensions_of_bonding": 0, "is_polar": false, "nearest_neighbours_Å": {"H–N": 1.01, "H–O": 1.04, "C–H": 1.08, "C–O": 1.24, "C–N": 1.34, "C–C": 1.38}, "neighbours": {"C1, C2, C7, C9 and C10": "1 H at 1.08 to 1.09 Å and 2 C at 1.38 to 1.41 Å (C–C–C 118 to 122°)", "C3, C5 and C8": "1 N at 1.34 to 1.36 Å and 2 C at 1.39 to 1.49 Å", "C4": "3 C (1 at 1.40, 1 at 1.42 and 1 at 1.47 Å)", "C6": "3 N (1 at 1.34 and 2 at 1.35 Å)", "C11": "2 O at 1.24 and 1.32 Å (122° apart) and 1 C at 1.47 Å", "C12 and C13": "3 H at 1.09 Å and 1 C at 1.49 Å", "H1": "1 N at 1.01 Å, facing 1 N at 2.48 Å (N–H···N 116°)", "H2, H3, H6, H7, H8, H9, H10, H11, H13, H14 and H15": "1 C at 1.08 to 1.09 Å", "H4 and H12": "1 N at 1.01 to 1.02 Å, facing 1 O at 1.79 to 1.88 Å (N–H···O 129 to 174°)", "H5": "1 N at 1.02 Å, facing 1 N at 1.99 Å (N–H···N 174°)", "H16": "1 O at 1.04 Å, facing 1 N at 1.64 Å (O–H···N 172°)", "O1": "1 H at 1.04 Å and 1 C at 1.32 Å", "O2": "1 C at 1.24 Å", "N1 and N4": "2 C at 1.34 to 1.35 Å (117 to 118° apart)", "N2 and N3": "2 H at 1.01 to 1.02 Å (117 to 119° apart) and 1 C at 1.34 to 1.36 Å"}, "lowest_mixture_of_other_formulas": [{"formula": "NH3·H2O", "space_group": "Pbca", "share_of_atoms": 0.4, "formation_energy_eV_per_atom": -0.675}, {"formula": "C", "share_of_atoms": 0.371}, {"formula": "NH3", "space_group": "P2_13", "share_of_atoms": 0.229, "formation_energy_eV_per_atom": -0.365, "structure_is_from": "the Materials Project"}], "energy_above_that_mixture_meV_per_atom": 127}, "structure": {"cell": {"a": 7.006, "b": 7.089, "c": 12.606, "alpha": 79.77, "beta": 80.28, "gamma": 85.14}, "sites": [["C", "2i", 0.0017, 0.1939, 0.3229], ["C", "2i", 0.0045, 0.6701, 0.3778], ["C", "2i", 0.0164, 0.2104, 0.8137], ["C", "2i", 0.0933, 0.6987, 0.2683], ["C", "2i", 0.1039, 0.2302, 0.2173], ["C", "2i", 0.1669, 0.6095, 0.8423], ["C", "2i", 0.1871, 0.2729, 0.5916], ["C", "2i", 0.1914, 0.7401, 0.6604], ["C", "2i", 0.2128, 0.1552, 0.7811], ["C", "2i", 0.2956, 0.1867, 0.6728], ["C", "2i", 0.2933, 0.6248, 0.2386], ["C", "2i", 0.3101, 0.1597, 0.1896], ["C", "2i", 0.3171, 0.7768, 0.5516], ["H", "2i", 0.0312, 0.1552, 0.9763], ["H", "2i", 0.0689, 0.1143, 0.3897], ["H", "2i", 0.0908, 0.5994, 0.4383], ["H", "2i", 0.1919, 0.758, 0.0575], ["H", "2i", 0.1684, 0.4598, 0.9965], ["H", "2i", 0.2526, 0.2989, 0.5064], ["H", "2i", 0.2401, 0.8668, 0.4912], ["H", "2i", 0.2986, 0.0895, 0.8435], ["H", "2i", 0.3165, 0.0384, 0.1458], ["H", "2i", 0.3669, 0.6417, 0.5227], ["H", "2i", 0.377, 0.1132, 0.2626], ["H", "2i", 0.3856, 0.4473, 0.9046], ["H", "2i", 0.3943, 0.272, 0.1359], ["H", "2i", 0.4478, 0.1455, 0.6507], ["H", "2i", 0.446, 0.8476, 0.5586], ["H", "2i", 0.5094, 0.4632, 0.2887], ["O", "2i", 0.3724, 0.5168, 0.3184], ["O", "2i", 0.3828, 0.6581, 0.1444], ["N", "2i", 0.0204, 0.328, 0.1349], ["N", "2i", 0.0607, 0.8239, 0.0788], ["N", "2i", 0.2523, 0.5128, 0.9246], ["N", "2i", 0.276, 0.6409, 0.7422]], "relaxed_in": "r²SCAN+rVV10", "before_relaxation": {"source": "a measured one from the Crystallography Open Database", "space_group": "P-1", "cell": {"a": 7.192, "b": 7.427, "c": 13.068, "alpha": 77.58, "beta": 78.99, "gamma": 82.47}, "sites": [["C", "2i", 0.0001, 0.1916, 0.3165], ["C", "2i", 0.0066, 0.6644, 0.3714], ["C", "2i", 0.0162, 0.2145, 0.814], ["C", "2i", 0.0916, 0.6927, 0.2642], ["C", "2i", 0.0992, 0.2284, 0.2138], ["C", "2i", 0.1665, 0.6056, 0.8421], ["C", "2i", 0.1809, 0.2762, 0.5973], ["C", "2i", 0.1885, 0.7387, 0.6648], ["C", "2i", 0.2085, 0.1558, 0.7798], ["C", "2i", 0.2873, 0.1866, 0.6747], ["C", "2i", 0.291, 0.62, 0.2344], ["C", "2i", 0.3029, 0.1548, 0.1857], ["C", "2i", 0.3091, 0.7734, 0.5575], ["H", "2i", 0.032, 0.151, 0.9607], ["H", "2i", 0.0589, 0.1218, 0.3717], ["H", "2i", 0.0788, 0.6039, 0.4228], ["H", "2i", 0.18, 0.762, 0.0642], ["H", "2i", 0.1865, 0.4856, 0.9851], ["H", "2i", 0.2352, 0.2957, 0.5258], ["H", "2i", 0.2364, 0.8516, 0.5078], ["H", "2i", 0.283, 0.0949, 0.8299], ["H", "2i", 0.3082, 0.0463, 0.156], ["H", "2i", 0.3508, 0.6577, 0.535], ["H", "2i", 0.3605, 0.1235, 0.2485], ["H", "2i", 0.3672, 0.4632, 0.9094], ["H", "2i", 0.3703, 0.2475, 0.1345], ["H", "2i", 0.4145, 0.1468, 0.6546], ["H", "2i", 0.4178, 0.8332, 0.5607], ["H", "2i", 0.4819, 0.489, 0.2906], ["O", "2i", 0.3721, 0.5208, 0.3129], ["O", "2i", 0.376, 0.6483, 0.143], ["N", "2i", 0.0179, 0.3299, 0.1341], ["N", "2i", 0.0573, 0.8207, 0.0803], ["N", "2i", 0.2499, 0.5064, 0.9216], ["N", "2i", 0.273, 0.6365, 0.7438]]}}, "measured": ["Measured at 293 K: a = 7.192 Å, b = 7.427 Å, c = 13.068 Å, α = 77.58°, β = 78.99° and γ = 82.47° (Ebenezer and Muthiah, Acta Crystallographica E, 2010; COD 2225308). The relaxed volume is 9.0% smaller. In the measured cell, the relaxed fractional coordinates put every atom but H within 0.10 Å of its measured place, and every H within 0.28 Å. A measured place of H is often rough, above all where it was found with X-rays, which hardly see H and put it too near the atom that it is bonded to."], "notes_on_the_results": {"notes": ["DFT reaches this structure both by itself and after a learned potential has taken the relaxation's first steps. No distortion of lower symmetry was looked for, except any that an order of spins or orbitals brings, so the crystal may be unstable against one.", "Its volume ends 9% smaller than in the measured structure from which it began. The calculation leaves out thermal and zero-point expansion.", "The strongest bonds, judged by their lengths, form separate C₆H₉N₃ and C₇H₇O₂N groups, and the shortest contact between those is H–N at 1.64 Å. Between atoms other than H it is O–N at 2.67 Å.", "No moments survive from a start with parallel spins.", "The band gap is indirect, from the zone-boundary point k = (0.5, 0.5, 0) to the zone-boundary point k = (0, 0.5, 0). The least direct gap lies at the zone-boundary point k = (0, 0.5, 0). Here k is in the reciprocal axes of the conventional cell."]}, "run_times": {"relaxation_and_ground_state": ["The learned potential PET-MAD, first guess at the structure, which DFT may not use (70 atoms): 48 s on 4 vCPUs (Intel Xeon).", "r²SCAN+rVV10 single point, 2 runs (70 atoms, 18 k-points, spin-polarised): 16 to 18 s each on 16 vCPUs.", "r²SCAN+rVV10 relaxation, 5 runs (70 atoms): from 5 s (12 k-points, 2 steps) to 34 s (18 k-points, 14 steps) on 16 vCPUs (AMD EPYC), summing to 1.8 min.", "r²SCAN+rVV10 single point with band energies, 2 runs (70 atoms, 18 k-points): 16 s (bands at 29 k-points) and 32 s (bands at 104 k-points) on 16 vCPUs (AMD EPYC).", "Together these used 53 vCPU-minutes."]}}